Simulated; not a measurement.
{"formula": "Ti2CS", "space_group": "P6_3/mmc", "property": "the elastic constants, and the bulk, shear and Young's moduli", "method": {"name": "small strains, starting from the crystal as relaxed in LAK", "program": "VASP 6.6.1", "run_in": "LAK", "as_run": ["VASP strained the relaxed crystal, in LAK."], "in_general": "The cell is strained slightly along each independent direction, its atoms are relaxed, and the elastic constants are read from the stresses, in the ground state's own method and magnetic order. The moduli are Hill's means for a dense polycrystal at 0 K. They say how a perfect crystal gives at first, and nothing of when it yields or breaks. Our DFT code, VASP or ABINIT gives the forces and stresses, and our own scripts fit the constants to them. Outside our DFT code they also relax the atoms, and they correct VASP's stress for its cutoff."}, "notes": ["VASP strained the relaxed crystal, in LAK."], "structure": {"cell": {"a": 3.23, "c": 11.289}, "sites": [["Ti", "4f", "1/3", "2/3", 0.5986], ["C", "2a", 0, 0, 0], ["S", "2c", "1/3", "2/3", 0.25]], "relaxed_in": "LAK", "starting_structure": "a measured one from the Crystallography Open Database"}, "values": {"bulk_modulus_in_GPa": 183, "shear_modulus_in_GPa": 138, "Young's_modulus_in_GPa": 332}, "notes_on_the_results": {"notes": ["Elastic constants in GPa (atoms relaxed under strains of about 2%, x along a and y in the plane of a and b): C₁₁ = 343, C₁₂ = 95.8, C₁₃ = 98.4, C₃₃ = 374, C₄₄ = 159.", "A polycrystal, by Hill's mean: bulk modulus 183 GPa, shear modulus 138 GPa, Young's modulus 332 GPa, Poisson's ratio 0.20."]}, "run_times": {"this_calculation": ["The learned potential PET-OMat, finite-difference Hessian to precondition DFT's relaxation, 4 runs (8 atoms): 10 to 12 s each on 4 vCPUs (AMD EPYC), summing to 42 s.", "VASP, LAK relaxation in a fixed cell for the elastic constants, 2 runs (8 atoms, 2,646 k-points, 3 steps): 5.2 to 6.5 min each on 16 vCPUs.", "VASP, LAK relaxation in a fixed cell for the elastic constants, 2 runs (8 atoms, 2,646 k-points, 3 steps): 12 to 19 min each on 32 vCPUs.", "Together these used 20 vCPU-hours."]}}